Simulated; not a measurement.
{"formula": "Ba2CaMg3F12", "space_group": "R-3m", "property": "orbital make-up of the electronic states", "method": {"name": "r²SCAN, with Löwdin's projections of the states", "program": "our DFT code", "known_error": "In our tests on 61 crystals, our DFT code and VASP agreed within 0.05 eV on a centre and 1 point on a share nine times in ten, but another choice of orbitals often changes a share by 10 to 60% of itself, and typically moves a centre by 0.1 eV, or by 0.3 for an early metal's d and 0.7 for a metal's p."}, "notes": ["Our DFT code projects the states on free atoms' orbitals, made orthogonal by Löwdin's method, and our own script averages over energy, so counts and shares are approximate.", "A shell's centre is the mean energy of the middle 80% of its filled states, over all its element's atoms, and its marks are the means around their 10% and 90% points. Its count includes its share of the bonds, so a formally empty shell has one too.", "What a shell has below the lowest energy that is counted, as in the 2s bands of N, O and F, is left out, so its count can be short.", "Energies are from the valence-band top, and states are counted down to −12 eV, or −17 for Ba 5p. A shell may have gaps between its marks, so its centre is a mean and needn't be a level. Weight in a distant band can pull a mark far out, and the centre too.", "The shares of the highest filled and the lowest empty state are means over any states that are degenerate with them. Those within 0.3 eV can differ, since a flatter band nearby can outweigh that state.", "The empty d shells of Ba and Ca are projected on for the shares, and not for the counts.", "The d shells of Ba and Ca are wide enough to take in part of the neighbours' states, so their weight in the filled states can be too high.", "These states are calculated without spin–orbit coupling, which would split Ba 5p.", "The remaining notes are on the crystal's structure and ground state.", "The gap of a halide in r²SCAN is typically 25 to 35% too narrow, by our tests."], "caution": "Some of these results are doubtful; see the notes after them.", "values": {"filled_shells": {"Ba 5p": {"electrons_per_atom": 5.9, "centre_eV": -8.93, "lower_mark_eV": -9.2, "upper_mark_eV": -8.1}, "F 2p": {"electrons_per_atom": 5.8, "centre_eV": -1.29, "lower_mark_eV": -2.7, "upper_mark_eV": -0.3}}, "shares_within_0.3_eV_of_the_valence_band_top_percent": {"F 2p": 99, "the rest": 1}, "shares_within_0.3_eV_of_the_conduction_band_bottom_percent": {"Ba 5d": 7, "Ca 3d": 3, "F 2p": 2, "the rest": 88}, "shares_of_the_highest_filled_state_percent": {"F 2p": 100}, "shares_of_the_lowest_empty_state_percent": {"Ca 3d": 2, "the rest": 98}}, "structure": {"cell": {"a": 7.183, "c": 16.701}, "sites": [["Ba", "6c", 0, 0, 0.3885], ["Ca", "3a", 0, 0, 0], ["Mg", "9d", 0.5, 0, 0.5], ["F", "18h", 0.1334, 0.8666, 0.1444], ["F", "18h", 0.1486, 0.8514, 0.7146]], "relaxed_in": "r²SCAN", "starting_structure": "a calculated one from the Alexandria database"}, "ground_state": {"method": "r²SCAN", "program": "our DFT code", "energy_above_hull_meV_per_atom": 88, "magnetic_order": "none"}, "notes_on_the_results": {"notes": ["The highest energy at which Ba 5p holds most of the states is −8.68 eV, and the next band begins 5.20 eV above that.", "The rest of the states lies in shells that aren't named, such as most elements' outer s, or in no orbital, as between the atoms. At the conduction-band bottom it is so large that the named shells are a poor description. Most metals' empty p shells aren't projected on, so their neighbours' counts and shares take in part of that weight."]}, "run_times": {"this_property": ["Our DFT code, r²SCAN single point with density of states, 2 runs (18 atoms, 5×5×5 k-mesh, 10×10×10 k-mesh for the density of states): 16 to 22 s each on 16 vCPUs (AMD EPYC).", "Of these, the runs added for the analysis of the shells (methods run: r²SCAN) used 4.3 vCPU-minutes.", "Of these, the runs added for the analysis of the band edges (methods run: r²SCAN) used 5.9 vCPU-minutes.", "A calculation may also rest on runs that weren't added for it."]}}